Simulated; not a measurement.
{"material": "amorphous As₂₂Te₇₈", "family": "infrared chalcogenide glasses", "design": {"base": "Te", "second": "As", "second_percent": 22, "third": null, "third_percent": 0, "fourth": null, "fourth_percent": 0}, "nominal_atomic_percent": {"As": 22.0, "Te": 78.0}, "method": "One cell of this glass. A learned potential (a NEP) made a melt of about 100 atoms at 1400 K. The DFT code then cooled it on r²SCAN+rVV10's own forces, from 1200 to 300 K at 14 K/ps under 0.3 GPa, at Γ, with large-core PAW datasets, a cutoff of 300 eV, a smearing of 0.15 eV, steps of 12 fs and a loose convergence of the electrons. It then relaxed the atoms and the volume at 0 K, with its usual datasets. One cell's values scatter about the glass's. The load was chosen to bring six trial glasses near their measured densities when a learned potential cooled them. So fast a quench leaves more disorder than a real glass has, and the composition may really crystallise or unmix. The DFT code calculated the cells in r²SCAN+rVV10 at Γ, without spin. A cell counts as relaxed if no force is over 0.15 eV/Å. A learned potential proposes how the ions follow a strain or a field, and directions in which it slides are pinned. That can leave one cell's modulus a fifth too high. The moduli are Voigt's averages, an upper bound. Neighbours are counted within 0.4 Å of the sum of their covalent radii but not across four-membered rings, and their means are over the atoms. The mean bond length averages each kind of bond's median. The formation energy is from the elements' crystals, in the same build and at the same cutoff but on their own k-meshes, with no correction. The electrons' responses are plain r²SCAN's. ε∞ and the Born charges are by perturbation theory, on a shifted 2×2×2 mesh. The spectrum is the DFT code's, of independent electrons on a 2×2×2 mesh, with the empty bands raised by HSE06's shift. Tauc's line is fitted where α is 100,000 to 400,000 per cm. The index is at 1550 nm, from that spectrum alone. The index leaves out the defects' absorption, below the Tauc gap or under 0.25 eV in r²SCAN. From that cut up to the foot of the range of Tauc's fit, or to 0.2 eV above the cut if that is higher, ε₂ is capped by a curve of Tauc's form, (1 − cut/E)², which is scaled to meet the spectrum there, so that ε₂ falls to zero with no step. That shape is a choice. The cut, and the share of ε₂ that the cap keeps, are the whole glass's. A nearly gapless cell's index can be a fifth from the others'. In plain r²SCAN this cell's gap is 0.75 eV at Γ, but 0.63 eV on the spectrum's mesh, so a gap at Γ overstates its band gap.", "check_against_measurements": "None of these values has been checked against measurements.", "atoms_in_the_cell": {"As": 22, "Te": 78}, "density_g_per_cm3": 5.313, "youngs_modulus_gpa": null, "mean_coordination": 2.3, "mean_bond_length_angstrom": 2.708, "formation_energy_ev_per_atom": 0.119, "static_dielectric_constant": 21.831, "refractive_index": 3.991, "tauc_gap_ev": null, "bulk_modulus_gpa": null, "shear_modulus_gpa": null, "electronic_dielectric_constant": 14.417, "hse06_gap_between_levels_at_gamma_ev": 1.072, "failures": [], "structure_relaxed_by_dft": {"cubic_cell_side_angstrom": 15.363, "positions_angstrom": {"As": [[9.634, 8.093, 12.909], [4.103, 2.818, 15.096], [13.218, 0.007, 8.522], [0.134, 8.302, 11.979], [11.81, 1.462, 2.115], [11.121, 4.361, 5.026], [2.33, 1.248, 6.593], [3.237, 15.166, 1.377], [13.66, 8.205, 10.299], [2.622, 1.851, 2.683], [14.028, 4.395, 2.757], [4.99, 12.291, 8.722], [9.516, 10.858, 4.541], [5.619, 10.26, 0.988], [4.13, 14.097, 10.236], [14.959, 7.603, 6.899], [5.869, 8.115, 2.202], [0.479, 4.2, 11.786], [8.235, 5.327, 10.878], [4.728, 2.363, 3.957], [6.167, 10.837, 10.36], [0.787, 2.956, 13.94]], "Te": [[3.739, 4.479, 5.283], [0.911, 0.722, 4.32], [11.673, 14.305, 5.094], [0.896, 14.131, 13.926], [5.108, 13.407, 12.589], [14.572, 8.087, 1.637], [8.217, 3.099, 8.047], [10.847, 6.228, 6.803], [10.587, 0.448, 0.04], [11.265, 7.344, 14.799], [10.342, 13.045, 0.43], [1.925, 11.045, 6.162], [10.035, 12.608, 6.549], [5.666, 9.504, 4.529], [4.659, 6.551, 14.726], [5.899, 9.682, 13.789], [4.709, 0.486, 5.741], [2.346, 8.037, 15.015], [14.546, 9.753, 8.351], [0.67, 5.968, 8.736], [7.296, 1.027, 13.197], [12.197, 10.065, 11.526], [13.079, 9.401, 14.087], [9.032, 2.67, 5.492], [6.858, 12.861, 2.713], [1.726, 14.363, 7.786], [14.297, 1.112, 1.326], [8.834, 13.898, 9.779], [5.666, 8.55, 9.089], [8.582, 11.132, 9.34], [4.831, 4.742, 1.423], [3.631, 13.153, 3.041], [8.25, 7.618, 9.527], [10.098, 1.594, 9.664], [0.073, 0.851, 9.69], [13.757, 1.918, 14.01], [12.996, 13.1, 9.856], [8.569, 10.17, 14.219], [1.67, 8.401, 5.468], [12.033, 10.13, 2.01], [3.694, 2.336, 9.272], [11.866, 9.795, 4.766], [14.219, 14.03, 6.485], [12.664, 6.605, 3.114], [12.205, 4.799, 8.804], [5.873, 0.548, 9.525], [12.341, 14.381, 12.192], [0.286, 11.492, 0.67], [8.53, 3.696, 1.686], [5.944, 5.176, 6.832], [0.825, 13.355, 2.952], [7.604, 14.14, 6.329], [12.697, 2.409, 5.921], [2.807, 10.819, 8.812], [0.628, 4.81, 4.429], [13.724, 2.868, 10.945], [0.988, 12.572, 11.674], [8.078, 15.143, 3.847], [7.489, 13.446, 0.141], [10.878, 5.62, 11.092], [14.517, 6.076, 13.023], [5.591, 0.844, 0.677], [3.031, 10.171, 1.453], [0.617, 5.621, 1.37], [8.032, 6.047, 13.434], [3.316, 11.27, 12.512], [5.574, 3.222, 12.951], [11.116, 3.624, 0.712], [8.47, 5.781, 3.516], [13.207, 12.624, 1.533], [15.027, 3.532, 6.831], [9.686, 13.531, 12.4], [2.269, 0.98, 12.94], [4.823, 4.81, 9.352], [9.449, 2.492, 12.142], [2.131, 7.496, 10.516], [8.424, 7.922, 1.735], [8.065, 9.005, 5.705]]}}, "notes_on_the_results": {"why_null": "Values of tauc_gap_ev that aren't known to be sound are left out. Values of youngs_modulus_gpa, bulk_modulus_gpa and shear_modulus_gpa that aren't known to be sound are left out."}, "run_times": ["melt and quench on a learned NEP in LAMMPS, and an anneal on PET-MAD-S 1.6, of which only 4 hot melts are used here, 6 runs (100 atoms): 1,071 to 1,144 s each on 4 vCPUs (AMD EPYC).", "r²SCAN+rVV10 dynamics in the DFT code, for one of a quench's four stages, 16 runs (100 atoms): 166 to 213 s each on one H100.", "r²SCAN+rVV10 relaxation, 4 runs (100 atoms): 363 to 588 s each on 8 vCPUs (AMD EPYC, Intel Xeon).", "r²SCAN optical spectrum and HSE06 levels in the DFT code, 4 runs (100 atoms): 188 to 357 s each on 16 vCPUs (AMD EPYC, Intel Xeon).", "r²SCAN+rVV10 elastic constants in the DFT code, with the ions' moves proposed by the learned potential PET-MAD-S 1.6, 4 runs (100 atoms): 230 to 603 s each on 16 vCPUs (AMD EPYC, Intel Xeon).", "r²SCAN response to a field in the DFT code, 4 runs (100 atoms): 24 to 40 s each on one H100.", "r²SCAN+rVV10 force constants in the DFT code, along moves proposed by the learned potential PET-MAD-S 1.6, 4 runs (100 atoms): 198 to 295 s each on 16 vCPUs (AMD EPYC, Intel Xeon)."]}